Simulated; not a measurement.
{"formula": "YZnInSe3", "space_group": "Pnma", "property": "Bader charges", "method": {"name": "r²SCAN+rVV10, with Bader's analysis of the density", "program": "our DFT code", "known_error": "In our tests on over 100 crystals, our DFT code's and VASP's mean charges of an element differed by 0.01 e in the median, and by about 0.3 e at most, in perchlorates, where our DFT code's match a calculation with all the electrons."}, "notes": ["A Bader charge is not an oxidation state: in a salt it's usually smaller, and in an alloy it also counts how the atoms share the space.", "Our own script averages the atoms' charges, and gives any maximum of the density on a bond between two like atoms of a non-metal or metalloid to those atoms.", "The remaining notes are on the crystal's structure and ground state.", "The gap in r²SCAN+rVV10 is typically 20 to 30% too narrow, by our tests."], "values": {"mean_charges_e": {"Y": 1.95, "Zn": 0.69, "In": 0.69, "Se": -1.11}, "mean_basin_volumes_Å3": {"Y": 14.9, "Zn": 13.8, "In": 28.3, "Se": 33.3}}, "structure": {"cell": {"a": 10.839, "b": 4.065, "c": 14.256}, "sites": [["Y", "4c", 0.013, 0.25, 0.2454], ["Zn", "4c", 0.2384, 0.25, 0.7121], ["In", "4c", 0.2719, 0.25, -0.0002], ["Se", "4c", 0.0485, 0.25, 0.6206], ["Se", "4c", 0.2612, 0.25, 0.3178], ["Se", "4c", 0.422, 0.25, 0.6145]], "relaxed_in": "r²SCAN+rVV10", "starting_structure": "a calculated one from the Open Quantum Materials Database"}, "ground_state": {"method": "r²SCAN+rVV10", "program": "our DFT code", "energy_above_hull_meV_per_atom": 59, "magnetic_order": "none"}, "run_times": {"this_property": ["Our DFT code, r²SCAN+rVV10 single point with Bader charges (24 atoms, 72 k-points): 54 s on 16 vCPUs (Intel Xeon)."]}}